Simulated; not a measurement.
{"formula": "HfGeSe", "space_group": "P4/nmm", "property": "relaxed structure and formation energy", "method": {"name": "r²SCAN", "program": "dft", "known_error": "On compounds other than oxides and halides in our tests, it missed measured formation enthalpies by 0.06 eV per atom and volumes by 1.6% on average. Its competing phases and elements may have used one too. Put on one zero, their energies agreed within 0.13 meV per atom in nine of ten, but about one magnetic run in fifty ended in another state."}, "notes": ["A learned potential took the relaxation's first steps, and DFT finished it. No distortion of lower symmetry was looked for, except any that an order of spins or orbitals brings, so the crystal may be unstable against one.", "The values with spin–orbit coupling rest on a further run, with no atom moved. All the others leave it out.", "The hull is built from a list of measured and predicted phases of these elements, in the same method. Most of those were relaxed by a learned potential and then loosely by DFT, which in a few left the potential's cell as it was.", "In our tests the cohesive energies of 22 transition metals missed by 0.4 eV per atom on average, and a compound carries its elements' errors in proportion.", "The states at the Fermi level are averaged over about 0.1 eV.", "The formation energy is relative to hcp Hf, diamond Ge and trigonal Se.", "Our list of phases has no other structure of this formula, so none was compared."], "structure": {"origin_choice": 2, "cell": {"a": 3.705, "c": 8.227}, "sites": [["Hf", "2c", 0.25, 0.25, 0.2604], ["Ge", "2a", 0.75, 0.25, 0], ["Se", "2c", 0.25, 0.25, 0.621]], "relaxed_in": "r²SCAN", "before_relaxation": {"source": "a measured one from the Crystallography Open Database", "space_group": "P4/nmm", "origin_choice": 2, "cell": {"a": 3.69, "c": 8.2}, "sites": [["Hf", "2c", 0.25, 0.25, 0.267], ["Ge", "2a", 0.75, 0.25, 0], ["Se", "2c", 0.25, 0.25, 0.618]]}}, "values": {"formation_energy_eV_per_atom": -1.045, "energy_above_hull_meV_per_atom": 0, "cohesive_energy_eV_per_atom": 5.3, "band_gap_eV": 0.0, "states_at_fermi_level_per_eV_per_atom": 0.11, "unenhanced_sommerfeld_coefficient_mJ_per_K2_per_mol_of_atoms": 0.26, "density_g_per_cm3": 9.71, "volume_Å3_per_atom": 18.82, "magnetic_order": "none", "formation_energy_with_spin_orbit_eV_per_atom": -1.041, "band_gap_with_spin_orbit_eV": 0.0, "states_at_fermi_level_with_spin_orbit_per_eV_per_atom": 0.1, "dimensions_of_bonding": 3, "is_polar": false, "nearest_neighbours_Å": {"Ge–Ge": 2.62, "Hf–Se": 2.8}, "neighbours": {"Hf": "5 Se (4 at 2.80 and 1 at 2.97 Å), 4 Ge at 2.83 Å and 4 Hf at 3.71 Å", "Ge": "4 Ge at 2.62 Å and 4 Hf at 2.83 Å", "Se": "5 Hf (4 at 2.80 and 1 at 2.97 Å) [SeHf₅ square pyramid]"}, "lowest_mixture_of_other_formulas": [{"formula": "HfGe2", "space_group": "Cmcm", "share_of_atoms": 0.5, "formation_energy_eV_per_atom": -0.479, "structure_is_from": "the Materials Project"}, {"formula": "HfSe2", "space_group": "P-3m1", "share_of_atoms": 0.5, "formation_energy_eV_per_atom": -1.554, "structure_is_from": "the Materials Project"}], "energy_above_that_mixture_meV_per_atom": -28}, "measured": ["Measured at an unlisted temperature: a = 3.690 Å and c = 8.200 Å (Onken et al., Zeitschrift für anorganische und allgemeine Chemie 333, 267, 1964; COD 1538438). The relaxed volume is 1.1% larger. In the measured cell, the relaxed fractional coordinates put every atom within 0.06 Å of its measured place.", "Measured: density 9.8 g/cm³ (tetragonal, X-ray density from lattice parameters).", "Measured: volume 18.61 Å³/atom (diffraction)."], "notes_on_the_results": {"notes": ["Through its 5 Se, Hf shares edges with 8 Hf, and corners with 4 Hf (Hf–Se–Hf 139°). That count leaves out Ge.", "The relaxed crystal is itself among the listed phases, one from the Materials Project, and the Materials Project or the COD lists a sample in its space group.", "No lower state came from starting with parallel spins.", "It has no gap, as the valence and conduction bands overlap, by at least 0.42 eV.", "With spin–orbit coupling it has no gap, as the valence and conduction bands overlap by at least 0.37 eV. Without it there is none, as they overlap by at least 0.42 eV. The two overlaps come from different k-points, so a change in them needn't all be the coupling's."]}, "run_times": {"relaxation_and_ground_state": ["r²SCAN single point, 5 runs (6 atoms): from 4 s (294 k-points, light settings) to 9 s (294 k-points, spin-polarised, light settings) on 4 vCPUs (AMD EPYC), summing to 33 s.", "r²SCAN relaxation, 2 runs (6 atoms): 13 s (192 k-points, 5 steps) and 17 s (300 k-points, 6 steps) on 4 vCPUs (AMD EPYC).", "r²SCAN relaxation (6 atoms, 768 k-points, 4 steps): 6 s on 16 vCPUs (AMD EPYC).", "r²SCAN single point with band energies, 3 runs (6 atoms, 384 k-points): from 9 s (bands at 17 k-points) to 10 s (bands at 46 k-points) on 4 vCPUs (AMD EPYC), summing to 29 s.", "r²SCAN single point with band energies (6 atoms, 384 k-points, bands at 614 k-points): 10 s on 16 vCPUs (AMD EPYC).", "r²SCAN single point with density of states (6 atoms, 216 k-points, 1,728-point k-mesh for the density of states): 13 s on 4 vCPUs (AMD EPYC).", "r²SCAN+SOC single point with density of states (6 atoms, 216 k-points, 1,728-point k-mesh for the density of states): 53 s on 16 vCPUs (AMD EPYC).", "r²SCAN+SOC single point with band energies (6 atoms, 216 k-points, bands at 13 k-points): 19 s on 4 vCPUs (AMD EPYC).", "Together these used 27 vCPU-minutes."]}}